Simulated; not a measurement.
{"property": "hyperfine couplings of a paramagnetic defect, as ESR and ENDOR would see them", "host": "polar orthorhombic HfO₂", "formula": "HfO2", "defect": "Mg on a site of Hf next to Si on a site of Hf", "symbol": "Mg_Hf–Si_Hf", "charge": -1, "spin_S": "1/2", "method": "Every coupling is calculated by DFT, and not measured, in the plane-wave PAW program VASP 6.6.1 (a patched build), with the tensors as in Szász, Hornos, Marsman and Gali (Phys. Rev. B 88, 075202). Each is under its method's name: the screened hybrid HSE06; DD-PBE0, an unscreened hybrid with a share of 1/ε∞ = 0.212 of exact exchange (with ε∞ from r²SCAN in our DFT code); the meta-GGA r²SCAN; or the GGA PBEsol. With less exact exchange a trapped carrier tends to spread further. The cell has 144 sites, on r²SCAN's lattice from our DFT code, with the Γ point alone, a cutoff of 405 eV and the PAW files Hf_sv, Mg_pv, O and Si_GW. The starting structure and the spin came from an earlier search over sites, shapes and spins, in r²SCAN and HSE06 in our DFT code. HSE06 relaxed it at that spin, aiming at forces under 0.05 eV/Å. Each method was then made self-consistent at that one structure and spin, from HSE06's orbitals. The contact term includes VASP's perturbative term for the core's polarisation at O, which VASP finds with a GGA's potential in every method. It leaves out the frozen core's polarisation at Hf, Mg and Si. No quadrupole coupling is given for Hf, as the field gradient there depends too much on the PAW file or on spin–orbit coupling. The calculation is scalar-relativistic, with no spin–orbit coupling, and so has no g shift and no orbital term. It has no vibrations either. Nuclear spins, moments and abundances are from EasySpin's table, after Stone (IAEA INDC(NDS)-0658 and 0650).", "lab_check": "For nuclei other than transition-metal guests' own, the method passed its check against 73 measured couplings of 45 centres: HSE06's median error in a coupling's size was 7%, with 65 within 30%. DD-PBE0's was 7%, r²SCAN's 10% and PBEsol's 19%. HSE06's median error in 16 measured quadrupole couplings' sizes was 8%, and 58 of 71 centres had the point group of their source's model. Signs weren't checked, and many of the measured values were read from abstracts or from others' tables. Another 8 measured centres have no finished calculation.", "known_error": "In tests in HSE06 on a few centres, the largest coupling of the atom with the most spin changed by up to 7% in a cell twice as large (5 centres, in SiC, AlN, Si₃N₄ and HfO₂), by up to 3% with a higher cutoff and finer grids (9 centres), and by under 1% when relaxed further (10). In the first two of those tests, weaker couplings changed by up to 11% and 6%. All of those were at the Γ point. For five more centres in smaller cells of InGaZnO₄, In₂O₃ and ZnO, three of them at a mean-value point, the higher cutoff and finer grids changed none by over 4%. In narrower gaps the spin reaches further, and the errors are larger: for Se⁺ in Si, in PBEsol, 512 sites on a mesh changed the nearest Si's coupling by about 20%, and a weaker one by over a factor of two. Each PAW file was tested on a few small radicals or free ions, against all-electron X2C in PySCF in the same functional, with the coupling's operator by our own code. Each isotope below has VASP's error in a for the worst test with s-like spin, and for the worst with pure p or d spin, whose a comes from polarisation alone, where there was such a test. Those errors are percentages of the all-electron HSE06 value, and a positive one lies on the side away from zero. With p or d spin, much of r²SCAN's and PBEsol's difference from HSE06 in a is this error in the core's treatment, so b and the atoms' spins compare the functionals more fairly. The field gradients weren't tested in that way. Quadrupole couplings of B, Zn, Ga, Ge and In may be somewhat off. Searching 61 defects again, with three times the random moves, found a lower state at 7 of their 183 stable charges (4%).", "definitions": "Couplings are for H = S·A·I, with the state's whole spin S, and include the sign of the isotope's magnetic moment. The isotropic part a is the contact term. The axial part b is half of the dipolar principal value of largest size, so an axial tensor has a + 2b along its axis and a − b across it. At g = 2, 28.0 MHz splits a line by 1 mT. Vzz is the electric field gradient's principal value of largest size, and η is |Vxx − Vyy|/|Vzz|. In the methods other than HSE06, b and Vzz are from the principal values whose axes lie nearest to HSE06's. An atom's spin is the net spin, in electrons, of all the space that is nearer to it than to any other atom, so a vacancy's is shared among its neighbours. The parts by angular momentum are those within its PAW sphere, which misses much of a diffuse orbital and can take in some of a neighbour's. Places are in Å from the defect's middle. They and the axes are in the Cartesian frame of the primitive cell below. A small v is a vacancy.", "notes": ["In the search this charge was never the lowest, at any Fermi level in the gap, so it would be seen only out of equilibrium, as after light or irradiation.", "In the search for starts this host's cell held electrons even around isovalent Zr, so a weakly held electron may be partly the host's own."], "structure_in_HSE06": {"in_words": "One Mg lies on a 7-fold site of Hf, with 6 O at 2.03 to 2.40 Å. One Si lies 0.44 Å from a 7-fold site of Hf, with 6 O at 1.75 to 1.89 Å. Those two atoms are 4.12 Å apart.", "atoms_as_element_x_y_z_spin": ["Mg -1.53 -1.38 -0.07 0.00", "Si 1.53 1.38 0.07 -0.01", "O 0.71 0.16 -0.88 0.74", "O 0.14 2.27 0.78 0.00", "O 1.75 0.36 1.54 0.00", "O 2.55 2.54 1.02 0.00", "O 2.06 2.51 -1.33 0.00", "O 2.89 0.36 -0.76 0.24", "O -2.87 -2.38 1.07 0.00", "O -2.27 0.29 -0.95 0.02", "O -0.85 -0.39 1.66 0.00", "O -0.34 -2.57 -1.46 0.00", "O -0.17 -2.78 1.11 0.00", "O -3.09 -2.48 -1.52 0.00"]}, "spin_on_all_atoms_by_element": {"HSE06": {"Hf": -0.01, "Mg": 0.0, "O": 1.02, "Si": -0.01}, "DD-PBE0": {"Hf": -0.01, "Mg": 0.0, "O": 1.02, "Si": -0.01}, "r²SCAN": {"Hf": -0.01, "Mg": 0.0, "O": 1.02, "Si": -0.01}, "PBEsol": {"Hf": -0.01, "Mg": 0.0, "O": 1.01, "Si": -0.01}}, "isotopes": {"²⁹Si": {"I": "1/2", "γ/2π_MHz/T": -8.465, "natural_abundance_percent": 4.6832, "tests_on_radicals": {"with s-like spin": {"all_electron_a_in_HSE06_MHz": -416, "VASP's_error_percent": {"HSE06": 1, "r²SCAN": -5, "PBEsol": 2}}, "with pure p spin": {"all_electron_a_in_HSE06_MHz": -145, "VASP's_error_percent": {"HSE06": 3, "r²SCAN": -15, "PBEsol": 8}}, "VASP's_error_in_b_in_HSE06_percent": -1}}, "²⁵Mg": {"I": "5/2", "γ/2π_MHz/T": -2.608, "Q_barn": 0.199, "natural_abundance_percent": 10.0, "tests_on_radicals": {"with s-like spin": {"all_electron_a_in_HSE06_MHz": -177, "VASP's_error_percent": {"HSE06": 0, "r²SCAN": -6, "PBEsol": 0}}, "VASP's_error_in_b_in_HSE06_percent": 1}}, "¹⁷O": {"I": "5/2", "γ/2π_MHz/T": -5.774, "Q_barn": -0.0256, "natural_abundance_percent": 0.038, "tests_on_radicals": {"with s-like spin": {"all_electron_a_in_HSE06_MHz": -275, "VASP's_error_percent": {"HSE06": 3, "r²SCAN": 15, "PBEsol": 6}}, "with pure p spin": {"all_electron_a_in_HSE06_MHz": -58.8, "VASP's_error_percent": {"HSE06": 5, "r²SCAN": 69, "PBEsol": 19}}, "VASP's_error_in_b_in_HSE06_percent": 2}}, "¹⁷⁷Hf": {"I": "7/2", "γ/2π_MHz/T": 1.728, "Q_barn": 3.37, "natural_abundance_percent": 18.6, "tests_on_radicals": {"with pure d spin": "none", "with s-like spin": {"all_electron_a_in_HSE06_MHz": 511, "VASP's_error_percent": {"HSE06": 10, "r²SCAN": 10, "PBEsol": 12}}, "VASP's_error_in_b_in_HSE06_percent": -7}}}, "about_the_shells": "No symmetry was imposed on the runs. The approximate point group has those of the crystal's operations that keep the nearby atoms within 0.07 Å (0.2 Å in a flexible network, if its bonds match), and the main spins and their couplings within 15%, in HSE06 or on a mesh if one was run. Spins and tensors are averaged over it, since the supercell and its k-point often have less symmetry than the defect. Where they split like nuclei by more than that, the group found is too low. A shell is the nuclei of one element that lie about as far from the defect's middle and whose principal values match within about 5% of the largest, by symmetry or by chance. Its values are their mean, and its place, neighbours and axis are those of one of them. Only the defect's own atoms, those with the most spin and the most strongly coupled are given, and none that lies nearly as close to the defect's image in the next cell. The values are for one frozen structure, whose spin can be gathered on fewer atoms than ESR finds. A real centre that hops or tunnels between like distortions shows their average, and one on another of the host's sites may differ.", "approximate_point_group": "C1", "shells": [{"nucleus": "²⁹Si", "count": 1, "role": "the defect's own", "place_Å": "1.53 1.38 0.07", "from_the_nearest_atom_with_the_most_spin_Å": 1.75, "neighbours": "6 O at 1.75 to 1.89 Å", "spin_on_each_atom": {"HSE06": -0.013, "DD-PBE0": -0.013, "r²SCAN": -0.013, "PBEsol": -0.009}, "spin_in_its_sphere_in_HSE06": {"s": -0.004, "p": -0.008, "d": -0.002}, "isotropic_a_MHz": {"HSE06": 34.5, "DD-PBE0": 33.4, "r²SCAN": 31.8, "PBEsol": 28.4}, "axial_b_MHz": {"HSE06": -0.82, "DD-PBE0": -0.82, "r²SCAN": -0.64, "PBEsol": -0.71}, "principal_values_in_HSE06_MHz": [35.8, 34.8, 32.8], "axis_of_b_in_HSE06": "0.58 0.73 0.37"}, {"nucleus": "²⁵Mg", "count": 1, "role": "the defect's own", "place_Å": "-1.53 -1.38 -0.07", "from_the_nearest_atom_with_the_most_spin_Å": 2.84, "neighbours": "6 O at 2.03 to 2.40 Å", "spin_on_each_atom": {"HSE06": 0.0, "DD-PBE0": 0.0, "r²SCAN": 0.0, "PBEsol": 0.0}, "isotropic_a_MHz": {"HSE06": 0.54, "DD-PBE0": 0.54, "r²SCAN": 0.53, "PBEsol": 0.49}, "axial_b_MHz": {"HSE06": -0.16, "DD-PBE0": -0.16, "r²SCAN": -0.14, "PBEsol": -0.13}, "principal_values_in_HSE06_MHz": [0.71, 0.69, 0.22], "axis_of_b_in_HSE06": "0.79 0.54 -0.29", "quadrupole_coupling_eQVzz/h_MHz": {"HSE06": -6.09, "DD-PBE0": -6.04, "r²SCAN": -6.1, "PBEsol": -5.59}, "η_in_HSE06": 0.82}, {"nucleus": "¹⁷O", "count": 1, "role": "the one with the most spin in HSE06", "place_Å": "0.71 0.16 -0.88", "neighbours": "1 Si at 1.75 Å and 1 Hf at 2.44 Å", "spin_on_each_atom": {"HSE06": 0.737, "DD-PBE0": 0.722, "r²SCAN": 0.692, "PBEsol": 0.613}, "spin_in_its_sphere_in_HSE06": {"s": 0.012, "p": 0.612}, "isotropic_a_MHz": {"HSE06": -50.3, "DD-PBE0": -46.2, "r²SCAN": -91.6, "PBEsol": -29.4}, "core's_part_of_a_in_HSE06_MHz": 98.9, "axial_b_MHz": {"HSE06": -116, "DD-PBE0": -114, "r²SCAN": -110, "PBEsol": -94.7}, "principal_values_in_HSE06_MHz": [-281, 65.7, 65.0], "axis_of_b_in_HSE06": "0.97 -0.23 -0.08", "quadrupole_coupling_eQVzz/h_MHz": {"HSE06": -11.3, "DD-PBE0": -11.0, "r²SCAN": -10.3, "PBEsol": -8.53}, "η_in_HSE06": 0.85}, {"nucleus": "¹⁷O", "count": 1, "place_Å": "2.89 0.36 -0.76", "from_the_nearest_atom_with_the_most_spin_Å": 2.19, "neighbours": "1 Si at 1.89 Å and 2 Hf at 2.09 to 2.21 Å", "spin_on_each_atom": {"HSE06": 0.241, "DD-PBE0": 0.249, "r²SCAN": 0.261, "PBEsol": 0.287}, "spin_in_its_sphere_in_HSE06": {"s": 0.008, "p": 0.21}, "isotropic_a_MHz": {"HSE06": -56.0, "DD-PBE0": -53.6, "r²SCAN": -65.9, "PBEsol": -41.5}, "core's_part_of_a_in_HSE06_MHz": 34.9, "axial_b_MHz": {"HSE06": -41.2, "DD-PBE0": -42.4, "r²SCAN": -43.9, "PBEsol": -46.0}, "principal_values_in_HSE06_MHz": [-138, -15.2, -14.5], "axis_of_b_in_HSE06": "0.95 0.27 0.17", "quadrupole_coupling_eQVzz/h_MHz": {"HSE06": -3.13, "DD-PBE0": -3.18, "r²SCAN": -3.18, "PBEsol": -3.34}, "η_in_HSE06": 0.51}, {"nucleus": "¹⁷O", "count": 1, "place_Å": "-2.27 0.29 -0.95", "from_the_nearest_atom_with_the_most_spin_Å": 2.98, "neighbours": "1 Mg at 2.03 Å and 2 Hf at 2.04 to 2.11 Å", "spin_on_each_atom": {"HSE06": 0.018, "DD-PBE0": 0.019, "r²SCAN": 0.025, "PBEsol": 0.033}, "spin_in_its_sphere_in_HSE06": {"s": 0.001, "p": 0.016}, "isotropic_a_MHz": {"HSE06": -4.65, "DD-PBE0": -4.51, "r²SCAN": -6.21, "PBEsol": -3.87}, "core's_part_of_a_in_HSE06_MHz": 2.59, "axial_b_MHz": {"HSE06": -3.32, "DD-PBE0": -3.47, "r²SCAN": -4.38, "PBEsol": -5.28}, "principal_values_in_HSE06_MHz": [-11.3, -1.36, -1.3], "axis_of_b_in_HSE06": "0.99 -0.02 0.11", "quadrupole_coupling_eQVzz/h_MHz": {"HSE06": 1.42, "DD-PBE0": 1.39, "r²SCAN": 1.29, "PBEsol": 1.17}, "η_in_HSE06": 0.14}, {"nucleus": "¹⁷⁷Hf", "count": 1, "place_Å": "3.85 -1.41 -0.19", "from_the_nearest_atom_with_the_most_spin_Å": 3.58, "neighbours": "7 O at 2.09 to 2.22 Å", "spin_on_each_atom": {"HSE06": 0.0, "DD-PBE0": 0.0, "r²SCAN": -0.001, "PBEsol": 0.001}, "isotropic_a_MHz": {"HSE06": -7.43, "DD-PBE0": -7.48, "r²SCAN": -9.06, "PBEsol": -8.75}, "axial_b_MHz": {"HSE06": 0.26, "DD-PBE0": 0.27, "r²SCAN": 0.25, "PBEsol": 0.23}, "principal_values_in_HSE06_MHz": [-7.85, -7.55, -6.9], "axis_of_b_in_HSE06": "0.47 0.88 0.04"}, {"nucleus": "¹⁷⁷Hf", "count": 1, "place_Å": "3.43 1.29 -2.68", "from_the_nearest_atom_with_the_most_spin_Å": 3.45, "neighbours": "7 O at 2.05 to 2.32 Å", "spin_on_each_atom": {"HSE06": -0.001, "DD-PBE0": -0.001, "r²SCAN": -0.002, "PBEsol": -0.001}, "spin_in_its_sphere_in_HSE06": {"d": -0.001}, "isotropic_a_MHz": {"HSE06": -5.68, "DD-PBE0": -5.69, "r²SCAN": -6.64, "PBEsol": -6.45}, "axial_b_MHz": {"HSE06": 0.16, "DD-PBE0": 0.16, "r²SCAN": 0.15, "PBEsol": 0.14}, "principal_values_in_HSE06_MHz": [-5.98, -5.7, -5.36]}, {"nucleus": "¹⁷⁷Hf", "count": 1, "place_Å": "0.87 -1.39 -2.76", "from_the_nearest_atom_with_the_most_spin_Å": 2.44, "neighbours": "7 O at 2.03 to 2.44 Å", "spin_on_each_atom": {"HSE06": -0.004, "DD-PBE0": -0.004, "r²SCAN": -0.004, "PBEsol": -0.003}, "spin_in_its_sphere_in_HSE06": {"d": -0.003}, "isotropic_a_MHz": {"HSE06": -5.16, "DD-PBE0": -4.94, "r²SCAN": -5.27, "PBEsol": -4.5}, "axial_b_MHz": {"HSE06": -0.13, "DD-PBE0": -0.13, "r²SCAN": -0.14, "PBEsol": -0.12}, "principal_values_in_HSE06_MHz": [-5.43, -5.12, -4.94], "axis_of_b_in_HSE06": "0.82 -0.38 -0.42"}], "agreement_between_methods": {"about": "Each is against HSE06. The overlap is 1 − Σ|s − s′|/Σ(|s| + |s′|) over all atoms, and is 1 where their spins are the same. The counts and the mean are over the shells above that have a principal value of 5 MHz or more in HSE06, and the mean is of the changes' sizes, in the principal value whose axis lies nearest to that of HSE06's largest. DD-PBE0 has nearly HSE06's share of exact exchange in this host, so their agreement is little test.", "DD-PBE0": {"overlap_of_the_atoms'_spins": 0.99, "shells_with_the_same_sign_of_a": "7 of 7", "same_strongest_shell": true, "mean_change_in_the_largest_principal_value_percent": 2}, "r²SCAN": {"overlap_of_the_atoms'_spins": 0.96, "shells_with_the_same_sign_of_a": "7 of 7", "same_strongest_shell": true, "mean_change_in_the_largest_principal_value_percent": 14}, "PBEsol": {"overlap_of_the_atoms'_spins": 0.88, "shells_with_the_same_sign_of_a": "7 of 7", "same_strongest_shell": true, "mean_change_in_the_largest_principal_value_percent": 16}}, "host_crystal": {"space_group": "Pca2_1", "primitive_cell_Å": ["0.0000 5.0301 0.0000", "0.0000 0.0000 5.0588", "5.2461 0.0000 0.0000"], "supercell_matrix": [[-2, 1, -1], [1, -2, -1], [-1, -2, 1]], "nearest_image_Å": 12.4}, "run_times": ["a rough start in PBEsol or PBEsol+U, an HSE06 relaxation, and the couplings in HSE06 and then in the three other methods, in VASP (144 atoms): 6,147 s on 16 vCPUs (AMD EPYC)."]}